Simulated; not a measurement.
{"formula": "Ta2NbSe2S4", "space_group": "P3m1", "property": "relaxed structure and formation energy", "method": {"name": "r²SCAN+rVV10", "program": "dft", "known_error": "On layered crystals in our tests, it missed measured formation enthalpies by 0.08 eV per atom and volumes by 1.9% on average. Its competing phases and elements may have used any of our builds. Put on one zero, their energies agreed within 0.13 meV per atom in nine of ten, but about one magnetic run in fifty ended in another state."}, "notes": ["A learned potential took the relaxation's first steps, and DFT finished it. No distortion of lower symmetry was looked for, except any that an order of spins or orbitals brings, so the crystal may be unstable against one.", "The values with spin–orbit coupling rest on a further run, with no atom moved and the spins started along c. All the others leave it out.", "The hull is built from a list of measured and predicted phases of these elements, in the same method. Most of those were relaxed by a learned potential and then loosely by DFT, which in a few left the potential's cell as it was.", "In our tests the cohesive energies of 22 transition metals missed by 0.4 eV per atom on average, and a compound carries its elements' errors in proportion.", "The states at the Fermi level are averaged over about 0.1 eV.", "A label such as Ta1 counts that element's sites, in the structure's order.", "The formation energy is relative to bcc Ta, bcc Nb, trigonal Se and orthorhombic S₈.", "Our list of phases has no other structure of this formula, so none was compared.", "r²SCAN+rVV10 can give a metal moments that are too large, or that the real one lacks, and can choose the wrong order."], "caution": "Some of these results are doubtful; see the notes after them.", "values": {"formation_energy_eV_per_atom": -1.121, "energy_above_hull_meV_per_atom": 22, "cohesive_energy_eV_per_atom": 5.69, "band_gap_eV": 0.0, "states_at_fermi_level_per_eV_per_atom": 0.41, "unenhanced_sommerfeld_coefficient_mJ_per_K2_per_mol_of_atoms": 0.97, "density_g_per_cm3": 6.46, "volume_Å3_per_atom": 21.16, "magnetic_order": "ferromagnetic", "kind_of_order_is_decided_in_this_method": false, "net_moment_μB_per_formula_unit": 2.32, "formation_energy_with_spin_orbit_eV_per_atom": -1.117, "band_gap_with_spin_orbit_eV": 0.0, "states_at_fermi_level_with_spin_orbit_per_eV_per_atom": 0.43, "dimensions_of_bonding": 2, "is_polar": true, "nearest_neighbours_Å": {"Ta–S": 2.48, "Nb–Se": 2.59}, "neighbours": {"Ta1 and Ta2": "6 S at 2.48 Å and 6 Ta at 3.37 Å [TaS₆ trigonal prism]", "Nb": "6 Se at 2.59 Å and 6 Nb at 3.37 Å [NbSe₆ trigonal prism]", "Se1 and Se2": "3 Nb at 2.59 Å", "S1, S2, S3 and S4": "3 Ta at 2.48 Å"}, "lowest_mixture_of_other_formulas": [{"formula": "Ta27S50", "space_group": "P1", "share_of_atoms": 0.634, "formation_energy_eV_per_atom": -1.245, "structure_is_from": "the Materials Project"}, {"formula": "NbSe3", "space_group": "P2_1/m", "share_of_atoms": 0.158, "formation_energy_eV_per_atom": -0.801, "structure_is_from": "the Materials Project"}, {"formula": "NbSe2", "space_group": "P6_3/mmc", "share_of_atoms": 0.156, "formation_energy_eV_per_atom": -1.009, "structure_is_from": "the Materials Project"}, {"formula": "Nb3S5", "space_group": "P1", "share_of_atoms": 0.053, "formation_energy_eV_per_atom": -1.335, "structure_is_from": "the Materials Project"}], "energy_above_that_mixture_meV_per_atom": 22}, "structure": {"cell": {"a": 3.37, "c": 19.372}, "sites": [["Ta", "1a", 0, 0, 0], ["Ta", "1b", "1/3", "2/3", 0.3166], ["Nb", "1a", 0, 0, 0.6455], ["Se", "1b", "1/3", "2/3", 0.5576], ["Se", "1b", "1/3", "2/3", 0.7334], ["S", "1a", 0, 0, 0.2371], ["S", "1a", 0, 0, 0.3963], ["S", "1b", "1/3", "2/3", 0.0796], ["S", "1b", "1/3", "2/3", 0.9203]], "relaxed_in": "r²SCAN+rVV10", "before_relaxation": {"source": "a calculated one from the Alexandria database", "space_group": "P3m1", "cell": {"a": 3.382, "c": 21.242}, "sites": [["Ta", "1a", 0, 0, 0], ["Ta", "1b", "1/3", "2/3", 0.321], ["Nb", "1a", 0, 0, 0.6494], ["Se", "1b", "1/3", "2/3", 0.5684], ["Se", "1b", "1/3", "2/3", 0.7304], ["S", "1a", 0, 0, 0.2481], ["S", "1a", 0, 0, 0.3941], ["S", "1b", "1/3", "2/3", 0.073], ["S", "1b", "1/3", "2/3", 0.9269]]}}, "notes_on_the_results": {"notes": ["Through its 6 S, each Ta shares edges with 6 Ta. Through its 6 Se, Nb shares edges with 6 Nb.", "The strongest bonds, judged by their lengths, form layers, and the shortest contact between those is S–S at 3.62 Å.", "The magnetic order is undecided, since the lowest states are too close to rank with confidence."]}, "run_times": {"relaxation_and_ground_state": ["The learned potential PET-MAD, first guess at the structure, which DFT may not use (9 atoms): 18 s on 4 vCPUs (AMD EPYC).", "r²SCAN+rVV10 single point, 13 runs (9 atoms): from 13 s (225 k-points, spin-polarised, light settings) to 38 s (216 k-points, spin-polarised, light settings) on 4 vCPUs (AMD EPYC), summing to 5.2 min.", "r²SCAN+rVV10 single point, 15 runs (spin-polarised, light settings): from 10 s (18 atoms, 121 k-points) to 81 s (36 atoms, 72 k-points) on 16 vCPUs (AMD EPYC), summing to 5.8 min.", "r²SCAN+rVV10 relaxation, 4 runs (spin-polarised): from 22 s (9 atoms, 242 k-points, 6 steps) to 41 s (18 atoms, 225 k-points, 4 steps) on 16 vCPUs (AMD EPYC), summing to 2.0 min.", "r²SCAN+rVV10 single point with band energies, 3 runs (9 atoms, 450 k-points, spin-polarised): from 16 s (bands at 11 k-points) to 29 s (bands at 168 k-points) on 16 vCPUs (AMD EPYC), summing to 65 s.", "r²SCAN+rVV10 single point with density of states (9 atoms, 144 k-points, 1,152-point k-mesh for the density of states, spin-polarised): 15 s on 16 vCPUs (AMD EPYC).", "r²SCAN+rVV10+SOC single point with density of states (9 atoms, 144 k-points, 1,152-point k-mesh for the density of states): 44 s on 16 vCPUs (AMD EPYC).", "Together these used 3.0 vCPU-hours."]}}